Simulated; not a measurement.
{"formula": "Tl3TaSe2S2", "space_group": "Fmm2", "property": "effective masses", "method": {"name": "r²SCAN+rVV10 without spin–orbit coupling or phonons, as the bare bands' conductivity masses, averaged over each edge's carriers at 300 K", "program": "The DFT code and BoltzTraP2 26.3.1", "known_error": "Without spin–orbit coupling, masses in compounds of Tl, Pb, Bi, Po or At can be far off, and in our tests on two lead chalcogenides were about four times the measured ones or more."}, "notes": ["A carrier's mass is the harmonic mean over directions.", "The distance to the next band is the least at one k-point, among the states within 0.1 eV of the edge.", "Spin–orbit coupling on its heavy atoms can change the masses markedly.", "Coordinates of k are in the reciprocal axes of the conventional cell.", "The remaining notes are on the crystal's structure and ground state.", "The gap in r²SCAN+rVV10 is typically 20 to 30% too narrow, by our tests.", "With spin–orbit coupling a gap in r²SCAN+rVV10 is usually too narrow, so it needn't be nearer the real one than the gap without."], "values": {"electron_mass_mₑ": 0.88, "electron_masses_by_direction_mₑ": {"along b": 0.49, "along c": 0.97, "along a": 3.0}, "electron_density_of_states_mass_mₑ": 4.1, "effective_density_of_conduction_states_at_300_K_per_cm3": 2.1e+20, "conduction_bottom_at": "zone-boundary point k = (0.5, 0.5, 0.5)", "distance_to_the_next_conduction_band_eV": 0.03, "hole_mass_mₑ": 0.65, "hole_masses_by_direction_mₑ": {"along a": 0.36, "along c": 0.78, "along b": 1.9}, "hole_density_of_states_mass_mₑ": 0.78, "effective_density_of_valence_states_at_300_K_per_cm3": 1.7e+19, "valence_top_at": "zone-boundary point k = (1, 0, 0)", "distance_to_the_next_valence_band_eV": 0.39}, "structure": {"cell": {"a": 10.621, "b": 11.318, "c": 7.804}, "sites": [["Tl", "4a", 0, 0, 0], ["Tl", "8b", 0.25, 0.25, 0.0539], ["Ta", "4a", 0, 0, 0.5081], ["Se", "8c", 0, 0.1771, 0.3356], ["S", "8d", 0.1716, 0, 0.6799]], "relaxed_in": "r²SCAN+rVV10", "starting_structure": "a calculated one from the Materials Project"}, "ground_state": {"method": "r²SCAN+rVV10", "program": "dft", "energy_above_hull_meV_per_atom": 0, "magnetic_order": "none"}, "notes_on_the_results": {"notes": ["The conduction band comes within 0.02 eV of its bottom at the zone-boundary point k = (1, 0, 0) too."]}, "run_times": {"this_property": ["r²SCAN+rVV10 single point with band energies (8 atoms, 36 k-points, bands at 57 k-points): 37 s on 4 vCPUs (Intel Xeon).", "r²SCAN+rVV10 single point with band energies, 5 runs (8 atoms, 36 k-points): from 8 s (bands at 266 k-points) to 30 s (bands at 259 k-points) on 16 vCPUs, summing to 1.7 min.", "BoltzTraP2, band interpolation and Boltzmann transport (8 atoms, 5 bands, 829 irreducible k-points): 25 s on 4 vCPUs (Intel Xeon).", "Together these used 32 vCPU-minutes."]}}